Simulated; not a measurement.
{"formula": "Y3CoPd", "space_group": "P2_1/m", "property": "Bader charges", "method": {"name": "r²SCAN, with Bader's analysis of the density", "program": "our DFT code", "known_error": "In our tests on over 100 crystals, our DFT code's and VASP's mean charges of an element differed by 0.01 e in the median, and by about 0.3 e at most, in perchlorates, where our DFT code's match a calculation with all the electrons."}, "notes": ["Sites are numbered by element in the order of the structure's list, and are given only where an element's atoms differ by 0.05 e or more.", "A Bader charge is not an oxidation state: in a salt it's usually smaller, and in an alloy it also counts how the atoms share the space.", "Our own script averages the atoms' charges, and gives any maximum of the density on a bond between two like atoms of a non-metal or metalloid to those atoms.", "Electrons between the atoms, as in an electride, count as an atom's unless the density has a maximum there.", "The remaining notes are on the crystal's structure and ground state.", "r²SCAN puts the magnetic metals Cr, Fe and Co too low in energy beside many of their compounds, so one that has been made can seem unstable, most of all where that element is among its competing phases.", "r²SCAN can give a metal moments that are too large, or that the real one lacks, and can choose the wrong order."], "caution": "The crystal's structure or ground state is in some doubt; see the notes after the results.", "values": {"mean_charges_e": {"Y": 1.34, "Co": -1.52, "Pd": -2.5}, "charges_of_unlike_sites_e": {"Y1": 1.4, "Y2": 1.45, "Y3": 0.99, "Y4": 1.36, "Y5": 1.55, "Y6": 1.3}, "mean_basin_volumes_Å3": {"Y": 19.6, "Co": 24.2, "Pd": 37.2}}, "structure": {"cell": {"a": 7.884, "b": 3.851, "c": 16.029, "beta": 98.43}, "sites": [["Y", "2e", 0.0196, 0.25, 0.6157], ["Y", "2e", 0.0359, 0.25, 0.1939], ["Y", "2e", 0.1693, 0.25, 0.9821], ["Y", "2e", 0.5492, 0.25, 0.1211], ["Y", "2e", 0.5714, 0.25, 0.7053], ["Y", "2e", 0.6538, 0.25, 0.459], ["Co", "2e", 0.2358, 0.25, 0.7727], ["Co", "2e", 0.7293, 0.25, 0.2898], ["Pd", "2e", 0.2655, 0.25, 0.4065], ["Pd", "2e", 0.7423, 0.25, 0.8848]], "relaxed_in": "r²SCAN", "starting_structure": "a calculated one from the Alexandria database"}, "ground_state": {"method": "r²SCAN", "program": "our DFT code", "energy_above_hull_meV_per_atom": 30, "magnetic_order": "antiferromagnetic", "kind_of_order_is_decided_in_this_method": false}, "notes_on_the_results": {"notes": ["The remaining notes are on the crystal's structure and ground state.", "The crystal's relaxation began in space group P2_1/m with 10 atoms in the primitive cell, and didn't keep that symmetry.", "The magnetic order is undecided, since the lowest states are too close to rank with confidence.", "Against the structure on which the magnetic orders were first compared, the lowest one's relaxation strains the crystal by up to 2.8% and shifts atoms by up to 0.26 Å."]}, "run_times": {"this_property": ["Our DFT code, r²SCAN single point with Bader charges, with its SCF unconverged (40 atoms, 96 k-points, spin-polarised): 13 min on 16 vCPUs (AMD EPYC).", "Our DFT code, r²SCAN single point with Bader charges (40 atoms, 96 k-points, spin-polarised): 21 min on 32 vCPUs (AMD EPYC).", "Together these used 15 vCPU-hours."]}}